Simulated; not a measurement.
{"formula": "YNbIr2Sb2", "space_group": "Pmn2_1", "property": "effective masses", "method": {"name": "r²SCAN without spin–orbit coupling or phonons, as the bare bands' conductivity masses, averaged over each edge's carriers at 300 K", "program": "The DFT code and BoltzTraP2 26.3.1", "known_error": "In our tests against HSE06 with spin–orbit coupling, r²SCAN's mean masses were 8% off for the electrons of 12 semiconductors and 13% off for the holes of nine, which were mostly too light."}, "notes": ["A carrier's mass is the harmonic mean over directions.", "The distance to the next band is the least at one k-point, among the states within 0.1 eV of the edge.", "Spin–orbit coupling on its heavy atoms can change the masses markedly.", "Values are capped at 50 mₑ. A heavier mass is only rough, and the interpolation's noise can make it far too light.", "Coordinates of k are in the reciprocal axes of the conventional cell."], "caution": "The crystal's structure or ground state is in some doubt; see the notes after the results.", "structure": {"cell": {"a": 4.496, "b": 9.027, "c": 6.358}, "sites": [["Y", "2a", 0, 0.1243, 0], ["Nb", "2a", 0, 0.6198, 0.0139], ["Ir", "2a", 0, 0.3901, 0.2745], ["Ir", "2a", 0, 0.8498, 0.2322], ["Sb", "2a", 0, 0.1281, 0.4955], ["Sb", "2a", 0, 0.6262, 0.5212]], "relaxed_in": "r²SCAN", "starting_structure": "a calculated one from the Open Quantum Materials Database"}, "values": {"electron_mass_mₑ": 0.75, "electron_masses_by_direction_mₑ": {"along c": 0.51, "along a": 0.74, "along b": 1.5}, "electron_density_of_states_mass_mₑ": 1.2, "effective_density_of_conduction_states_at_300_K_per_cm3": 3.5e+19, "conduction_bottom_at": "near k = (0.43, 0, 0)", "distance_to_the_next_conduction_band_eV": 0.0, "hole_mass_mₑ": 0.73, "hole_masses_by_direction_mₑ": {"along a": 0.35, "along c": 0.78, "along b": "over 50"}, "hole_density_of_states_mass_mₑ": 1.6, "effective_density_of_valence_states_at_300_K_per_cm3": 5.1e+19, "valence_top_at": "Γ", "distance_to_the_next_valence_band_eV": 0.2}, "ground_state": {"method": "r²SCAN", "program": "dft", "energy_above_hull_meV_per_atom": 0, "magnetic_order": "none"}, "notes_on_the_results": {"notes": ["Holes, whose edge lies at Γ: 0.35 mₑ along a, 0.78 along c and 240 along b, with a harmonic mean of 0.73. Their density-of-states mass, with all bands and valleys, is 1.60 mₑ. At the edge's own wavevector, the next band lies 0.30 eV lower. Among the states within 0.1 eV of the edge, that vertical distance falls to about 0.20 eV.", "The remaining notes are on the crystal's structure and ground state.", "Without spin–orbit coupling, a narrow gap in r²SCAN of a compound of Sb, Te, Hg or Tl can be too wide as well as too narrow."]}, "run_times": {"this_property": ["r²SCAN single point with band energies, 2 runs (12 atoms, 96 k-points): 22 s (bands at 1 k-point) and 34 s (bands at 48 k-points) on 4 vCPUs (AMD EPYC).", "r²SCAN single point with band energies, 5 runs (12 atoms, 96 k-points): from 20 s (bands at 213 k-points) to 34 s (bands at 320 k-points) on 16 vCPUs (AMD EPYC), summing to 2.4 min.", "BoltzTraP2, band interpolation and Boltzmann transport (12 atoms, 6 bands, 722 irreducible k-points): 22 s on 4 vCPUs (Intel Xeon).", "Together these used 44 vCPU-minutes."]}}